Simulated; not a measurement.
{"material": "amorphous Zr₅₀Bi₂₅W₂₅ oxide", "nominal_atomic_percent": {"Bi": 8.0, "O": 68.0, "W": 8.0, "Zr": 16.0}, "how_its_cells_were_made": "The learned potential PET-MAD-S 1.6 cooled 6 melts of about 100 atoms (starting temperature 4100 to 4500 K) at 91 to 99 K/ps, with its pressure corrected to DFT's, to 45% of their starting temperature, and then to 300 K in a few ps. VASP, in r²SCAN+rVV10 without spin, then relaxed each glass's atoms and volume at 0 K. Springs kept the hot anions from pairing. So fast a quench leaves more disorder than a real glass has, and the composition may really crystallise or unmix.", "cell": "Number 4 of 6. One cell's values scatter about the glass's.", "atoms_in_the_cell": {"Bi": 8, "O": 68, "W": 8, "Zr": 16}, "structure": {"method": "A learned potential's quench, last relaxed in r²SCAN+rVV10 by our DFT code.", "cubic_cell_side_angstrom": 11.616, "positions_angstrom": {"Bi": [[2.63, 9.97, 10.0], [8.19, 1.57, 2.92], [7.9, 0.48, 10.04], [9.39, 9.68, 2.91], [5.38, 7.69, 5.55], [1.49, 6.78, 8.68], [7.07, 6.64, 1.83], [4.27, 1.53, 2.18]], "O": [[0.58, 10.51, 2.46], [8.29, 4.67, 8.55], [3.08, 1.93, 7.67], [0.68, 9.66, 10.97], [5.03, 11.59, 5.64], [9.73, 0.41, 3.92], [8.73, 7.86, 10.31], [2.67, 8.59, 1.23], [8.2, 4.16, 1.14], [10.27, 9.43, 8.23], [5.71, 3.11, 1.25], [5.97, 7.05, 9.21], [0.57, 6.93, 0.42], [10.85, 5.24, 7.97], [9.95, 4.94, 10.82], [7.9, 11.11, 2.21], [5.89, 1.3, 3.54], [9.38, 2.05, 8.57], [6.53, 4.83, 10.72], [2.81, 7.92, 9.79], [5.08, 6.43, 2.49], [11.26, 7.45, 9.59], [2.05, 3.42, 0.55], [0.06, 4.61, 1.4], [10.07, 2.92, 2.59], [10.0, 11.31, 10.15], [0.31, 2.83, 8.02], [3.47, 2.05, 10.54], [6.31, 2.15, 10.33], [4.77, 2.92, 5.4], [6.13, 1.5, 7.37], [7.22, 9.65, 8.54], [7.42, 8.3, 5.53], [8.75, 4.68, 5.91], [10.18, 9.23, 0.83], [2.85, 5.98, 1.37], [10.32, 2.53, 5.71], [11.49, 2.29, 11.07], [7.81, 11.12, 6.63], [11.5, 7.97, 2.96], [7.47, 6.13, 3.96], [7.19, 10.37, 11.22], [7.56, 8.59, 2.5], [5.09, 11.58, 1.17], [5.93, 8.24, 0.41], [0.99, 11.1, 5.21], [2.08, 0.63, 0.89], [1.49, 2.69, 5.37], [5.0, 3.91, 8.49], [4.87, 11.48, 9.0], [11.0, 0.26, 7.28], [0.67, 8.06, 6.17], [7.75, 1.82, 5.19], [1.54, 9.96, 8.23], [2.35, 4.73, 7.17], [2.59, 7.36, 3.83], [1.38, 0.74, 9.78], [0.23, 5.02, 4.45], [3.13, 11.55, 3.44], [8.49, 2.04, 11.55], [6.43, 6.04, 6.52], [4.73, 9.02, 2.85], [4.94, 9.06, 6.99], [1.64, 5.23, 10.27], [8.74, 7.11, 7.39], [0.88, 1.69, 3.15], [9.95, 10.02, 5.7], [9.89, 7.02, 4.95]], "W": [[1.85, 3.07, 7.06], [6.94, 3.38, 0.03], [3.67, 7.64, 2.43], [1.45, 5.36, 0.44], [1.39, 0.03, 3.56], [5.86, 1.59, 5.47], [1.81, 1.83, 11.27], [8.32, 6.37, 5.55]], "Zr": [[9.66, 6.17, 9.3], [0.38, 6.99, 4.55], [11.1, 1.07, 9.12], [0.58, 8.79, 1.25], [5.8, 10.8, 7.42], [9.44, 0.51, 5.89], [9.8, 3.68, 7.43], [6.29, 10.05, 1.44], [6.84, 8.48, 10.21], [0.2, 9.92, 6.84], [10.41, 9.25, 10.33], [8.62, 9.18, 7.04], [10.15, 3.51, 0.55], [6.35, 5.29, 8.46], [11.36, 3.16, 4.11], [4.75, 1.99, 8.94]]}}, "density": {"method": "The volume that VASP's r²SCAN+rVV10 gave after the learned potential's quench.", "known_error": "It was 4% from the measured density (root mean square) in 45 oxide glasses and dense films.", "g_per_cm3": 6.03}, "thermal_conductivity": {"method": "Calculated by the harmonic theory of Allen and Feldman, in r²SCAN+rVV10 without spin, by our plane-wave PAW DFT code. That relaxed the cell's atoms again at its volume, to 0.003 eV/Å, and found its force constants by perturbation theory, at 500 eV and Γ. They were interpolated to 4×4×4 wavevectors, with the long-ranged forces of the Born charges. A mode's diffusivity sums its couplings to the others by the heat flux, and we gave that sum's delta function a Gaussian's standard deviation of 1 meV, which is four spacings of the lower half of the modes. The modes have Bose–Einstein statistics, and the structure is frozen at every temperature. Anharmonicity, the long free paths of sound waves, any electrons' heat and a film's interfaces are left out.", "known_error": "It usually reads low, and it failed its check on films. For about 55 bulk oxide glasses at room temperature, it gave a median 0.8 of the measured value, and 0.65 to 1.1 for eight in ten. About a quarter of those were measured as diffusivities, which we multiplied by our own heat capacities. For 19 oxide and nitride films the median was 0.8 too, but that range was 0.5 to 1.6, and it predicted the changes between one laboratory's films no better than assuming none. In–Zn and In–Ga–Zn oxides read 0.45 to 0.75, and no oxide of Hf or Zr could be checked. Other temperatures are nearly unchecked, and the cold values can be much lower still, as Si₃N₄'s was at 100 K.", "at_300_k_w_per_m_k": 0.578, "along_x_y_and_z_at_300_k_w_per_m_k": [0.491, 0.624, 0.619], "by_temperature_w_per_m_k": {"100 K": 0.315, "150 K": 0.416, "200 K": 0.488, "250 K": 0.54, "300 K": 0.578, "400 K": 0.627, "500 K": 0.655, "600 K": 0.672}}, "dielectric_response": {"method": "Perturbation theory in r²SCAN+rVV10 by our DFT code, on a shifted 2×2×2 mesh, with the ions' part from the harmonic modes at Γ. One soft mode can dominate that part in a cell.", "known_error": "These weren't themselves checked against measurements. In 356 oxide cells both constants were a median 2% above those of a method in VASP, whose static constant erred by about 25% against measured oxides. That one was 1.6 to 1.8 times too high for five of nine films with much La or Zr, and only 0.4 to 0.6 of the four highest measured constants, those of Nb₂O₅, SrTa₂O₆, LaLuO₃ and a bismuth borate.", "electronic_dielectric_constant": 4.12, "static_dielectric_constant": 18.0, "mean_born_charges_e": {"Bi": 4.04, "O": -2.34, "W": 5.38, "Zr": 5.22}}, "run_times": ["r²SCAN+rVV10 relaxation, perturbation theory with a field and Allen–Feldman sums in our DFT code (100 atoms): 695 s on 16 vCPUs (AMD EPYC)."]}